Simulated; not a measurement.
{"fragment": "N2", "formula": "N2", "covered_by": "PhMe*, 2 in the cell, or 1.1 a nm²", "abbreviations": {"PhMe": "toluene, C7H8"}, "face": "Mo(110)", "about": "Part of a network of reactions for the thermal atomic layer deposition of Mo on itself. The slab was cut from the crystal at rev-vdW-DF2's lattice (a = 3.149 Å), and is 6.7 Å thick, with its lowest 50% of atoms held. In rev-vdW-DF2's tests of this slab with Cl, CO and an adatom, a finer k-mesh than the energies' moved an energy of adsorption by up to 0.03 eV (1.5%), a wider cell (where the site was the same) by 0.02 eV (0.8%), and more held layers by 0.02 eV (0.9%), where the percentages are of those energies' mean size. ", "method": "Plane-wave PAW DFT in our DFT code. rev-vdW-DF2 made the structures and vibrations, from starts that learned potentials proposed, and r²SCAN+rVV10, optB88-vdW and RPBE are single points on those structures. optB88-vdW is close kin to rev-vdW-DF2, so their agreement shows little. RPBE has no dispersion, so it binds large fragments too weakly, to the slab and to each other. A star marks what is adsorbed. Energies are electronic, with no zero-point energy unless they say so. PET-MAD ran with D3 dispersion. The slab is Mo100, with its lowest 50 atoms held, in a cell of 1.75 nm² by 25 Å, with a dipole correction. Its k-mesh is 2×2 shifted for structures and 3×3 for energies, which are extrapolated from a Gaussian smearing of 0.2 eV. Each energy had a search for lower electronic states. rev-vdW-DF2's also tested for a magnet, and the other methods have spin only where it found one. In a bond or a structure the slab's atoms are marked (s) and the layer's (l), and z is from the slab's highest atom under the layer alone. Atoms count as bonded within 1.22 times the sum of their covalent radii plus 0.1 Å, and hollows of different stacking aren't told apart. Wavenumbers are with the slab held still, so by the reduced mass the stretch of a bond to one of its atoms is too low, by up to about half where that atom is much the lighter. The layer is held still too, so the stretch of a heavy atom's bond to one of its light atoms can be several times too low. The layer's copies are spectators, and whatever the equation names is added to them. Every structure has that same count, which stay whole on the slab but are arranged anew, and its energy is taken against the layer alone, as its own search arranged it, which needn't be the lowest way. What is added can squeeze the spectators into the rest of a small cell, which can cost more than on a wide face at this coverage. Only a metal atom that is added, bare or in a complex, may bond to spectators, and not if one of its ligands is their like. Any other bond to one counts as another species, and so as another step. Whether such a layer would form, or last at a process's temperature, isn't tested here.", "the_layer_alone_in_rev-vdW-DF2": {"copies_by_their_bonds": {"C to 1 Mo (×3); C to 2 Mo (×2); C to 3 Mo": 2}}, "known_errors": ["Against 9 binding energies of H, O and small molecules on Ru, Rh and Ir, derived from measurements, the mean absolute error was 0.33 eV (29% of the mean size) in rev-vdW-DF2, 0.49 (43%) in r²SCAN+rVV10, 0.33 (29%) in optB88-vdW and 0.29 (25%) in RPBE. In rev-vdW-DF2, all of them were too strong. RPBE's error is mostly that of NH₃ and two alkanes, which it binds too weakly or not at all. In rev-vdW-DF2, 7 differences between them of over 0.2 eV (0.61 on average) were 25% off, and 100% had the right sign. So rev-vdW-DF2 missed our pass mark (0.2 eV and 25%, with differences under 50% off and 85% right in sign). Trends between faces are barely tested. No measured case had a halogen, a precursor or a large ligand, or was on Mo or a compound.", "That check is of clean faces. Among spectators only two values were checked, water's binding among O on Ru and CO's barrier to burning among O on Rh (with 0.44 of a layer, against the measured 0.5), and the mean absolute error was 0.18 eV (20% of the mean size) in rev-vdW-DF2, 0.33 (37%) in r²SCAN+rVV10, 0.18 (21%) in optB88-vdW and 0.27 (30%) in RPBE. These are too few for a pass.", "A lower arrangement may exist. A fragment that is no step's reactant has seldom had such a start.", "Of 161 random states and tops on covered faces, a search twice as long from another seed found one lower by over 0.1 eV for 29 (18%), by 1.12 eV at most, and only a higher one for 25. It found one for 1 of the 2 that had none.", "In 14 random cases with no spin in the narrower cells, VASP's r²SCAN+rVV10 gave the saddles' heights over their two ends within 0.008 eV of this program's on average (1.0% of their mean size), and 0.04 eV at worst."], "search": "The learned potential PET-MAD relaxed 73 starts, and then 32 changes to the lowest. Another learned potential relaxed the lowest again. DFT relaxed 4 of the proposed structures.", "reaction": "N2(g) → N2*", "its_energy_eV": {"covered": {"rev-vdW-DF2": -1.63, "r²SCAN+rVV10": -1.83, "optB88-vdW": -1.51, "RPBE": -0.85, "range": "0.98 eV, 67% of their mean size (0.32 eV without RPBE)", "signs": "agree"}, "clean": {"rev-vdW-DF2": -1.61, "r²SCAN+rVV10": -1.8, "optB88-vdW": -1.5, "RPBE": -0.78}}, "rise_from_the_clean_face_eV": {"rev-vdW-DF2": -0.02, "r²SCAN+rVV10": -0.03, "optB88-vdW": -0.01, "RPBE": -0.07, "range": "0.06 eV, of values near zero (0.02 eV without RPBE)", "signs": "too near zero to tell"}, "in_rev-vdW-DF2": {"bonded": "N to 3 Mo (×2)", "bonded_on_the_clean_face": "N to 3 Mo (×2)", "bonds_to_the_slab_Å": {"N1–Mo(s)": [2.08, 2.17, 2.21], "N2–Mo(s)": [2.07, 2.21, 2.25]}, "own_bonds_Å": {"N1–N2": 1.32}, "bader_charge_e": -1.46, "bader_charges_e": {"N1": -0.74, "N2": -0.72}, "work_function_eV": {"the_layer_alone": 3.99, "with_it": 3.98}, "wavenumbers_cm-1": "223 294 310 353 388 1074", "to_the_nearest_spectators_Å": ["N2–H(l) 3.06", "N2–H(l) 3.56"], "structure_Å": "N1 0.00 0.00 1.20; N2 1.10 -0.74 1.22; Mo(s) -0.43 -1.67 -0.13; Mo(s) -1.34 0.97 -0.06; Mo(s) 1.48 0.99 -0.11; Mo(s) 2.37 -1.70 -0.11; H(l) 0.34 -3.38 2.54; H(l) 4.26 -1.63 2.60"}, "notes": ["Some of the clean face's values are from a cell of another width."], "run_times": ["a search for a fragment's layers with the learned potential PET-MAD (175 atoms): 1,630 s on 16 vCPUs (AMD EPYC).", "anneals by molecular dynamics, and relaxations with a learned potential, and not DFT (130 atoms): 56 s on one shared H100.", "relaxations with a learned potential, and not DFT, 2 runs (130 to 132 atoms): 2 s each on one shared H100.", "rev-vdW-DF2 relaxation of a slab in our DFT code, 8 runs (130 to 132 atoms): 280 to 1,655 s each on 16 vCPUs (AMD EPYC, Intel Xeon).", "rev-vdW-DF2 single point on a slab in our DFT code, with a search for lower electronic states, 3 runs (130 to 132 atoms): 67 to 735 s each on 16 vCPUs (AMD EPYC).", "a search for a fragment's poses with the learned potential PET-MAD (102 atoms): 215 s on 16 vCPUs (Intel Xeon).", "a search for a fragment's poses among spectators with the learned potential PET-MAD (132 atoms): 659 s on 16 vCPUs (Intel Xeon).", "r²SCAN+rVV10 single point on a slab in our DFT code, with a search for lower electronic states, 2 runs (130 to 132 atoms): 367 to 676 s each on 16 vCPUs (AMD EPYC, Intel Xeon).", "optB88-vdW single point on a slab in our DFT code, with a search for lower electronic states, 2 runs (130 to 132 atoms): 108 to 139 s each on 16 vCPUs (AMD EPYC).", "RPBE single point on a slab in our DFT code, with a search for lower electronic states, 2 runs (130 to 132 atoms): 120 to 126 s each on 16 vCPUs (Intel Xeon).", "rev-vdW-DF2 force constants of an adsorbate by finite differences in our DFT code (132 atoms): 661 s on 16 vCPUs (Intel Xeon)."]}